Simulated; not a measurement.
{"formula": "BiAlCrO6", "space_group": "P4_2nm", "property": "band gap and magnetic moments under pressure", "method": {"name": "r²SCAN, from cells of slightly less and more volume with the shape and atoms relaxed, at 0 K", "program": "dft", "known_error": "In our tests of r²SCAN on nine mostly stiff crystals without moments, the gap's dE/d ln V was on average 1.0 eV from the measured one and its dE/dP 7 meV per GPa, though a soft crystal's error per GPa can be many times that, and those tests say nothing of a magnet's slopes."}, "notes": ["The slopes leave out spin–orbit coupling, which can change them.", "The remaining notes are on the crystal's structure and ground state.", "r²SCAN can choose the wrong magnetic order, or give one to a crystal that really has none."], "caution": "Some of these results are doubtful; see the notes after them.", "values": {"gap_slope_with_pressure_meV_per_GPa": 3.0, "gap_slope_with_log_volume_eV": -0.62, "least_direct_gap_slope_with_log_volume_eV": -0.98, "log_moment_slope_with_log_volume": 0.41, "hydrostatic_bulk_modulus_GPa": 208}, "structure": {"cell": {"a": 4.56, "c": 9.142}, "sites": [["Bi", "2a", 0, 0, 0], ["Al", "2a", 0, 0, 0.3347], ["Cr", "2a", 0, 0, 0.6682], ["O", "4c", 0.1783, 0.1783, 0.4993], ["O", "4c", 0.206, 0.206, 0.1798], ["O", "4c", 0.2043, 0.2043, 0.8205]], "relaxed_in": "r²SCAN", "starting_structure": "a calculated one from the Alexandria database"}, "ground_state": {"method": "r²SCAN", "program": "dft", "energy_above_hull_meV_per_atom": 158, "band_gap_eV": 0.62, "band_gap_with_spin_orbit_eV": 0.61, "magnetic_order": "antiferromagnetic"}, "notes_on_the_results": {"notes": ["With 2% less and more volume (steps of 0.02 in ln V), and the shape and atoms relaxed, in the same magnetic order, the pressure changes by +4.37 and −3.96 GPa, which is a bulk modulus of 208 GPa. Each 1% of volume changes a by 0.39% and c by 0.22%.", "The r²SCAN gap changes by +12 meV when squeezed and by −13 meV when stretched, so dE/d ln V is −0.62 eV and dE/dP is 3.0 meV per GPa.", "The least direct gap changes by +19 meV when squeezed and by −20 meV when stretched, so its dE/d ln V is −0.98 eV and its dE/dP is 4.7 meV per GPa.", "The integral of the spin density's size, which is 0.26 μB per atom, changes by −0.80% when squeezed and by +0.84% when stretched, so d ln m/d ln V is 0.41.", "A slope of under 1 eV in the volume is within the method's error, so even its sign is unsure.", "The remaining notes are on the crystal's structure and ground state.", "The ground state's band edges weren't searched for again with spin–orbit coupling, so its gap with that may be too wide.", "Without a U, the gap in r²SCAN of a compound with moments on an open d shell can be several times too narrow."]}, "run_times": {"this_property": ["r²SCAN relaxation in a fixed cell, 5 runs (36 atoms, 100 k-points, spin-polarised): from 36 s (1 step) to 87 s (5 steps) on 16 vCPUs, summing to 5.8 min.", "r²SCAN single point with band energies, 3 runs (36 atoms, 100 k-points, bands at 34 k-points, spin-polarised): 42 to 54 s each on 16 vCPUs (Intel Xeon), summing to 2.4 min.", "Together these used 2.2 vCPU-hours."]}}